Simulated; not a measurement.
{"step": "Zn(C2H5)* + H* → Zn* + C2H6*", "face": "Cu(111)", "about": "Part of a network of reactions for the thermal atomic layer deposition of Cu on itself. The slab was cut from the crystal at rev-vdW-DF2's lattice (a = 3.608 Å), and is 6.2 Å thick, with its lowest 50% of atoms held. In rev-vdW-DF2's tests of this slab with Cl, CO and an adatom, a finer k-mesh than the energies' moved an energy of adsorption by up to 0.02 eV (1.4%), a wider cell (where the site was the same) by 0.03 eV (2.2%), and more held layers by 0.04 eV (3.0%), where the percentages are of those energies' mean size.", "method": "Plane-wave PAW DFT in our DFT code. rev-vdW-DF2 made the structures and vibrations, from starts that learned potentials proposed, and r²SCAN+rVV10, optB88-vdW and RPBE are single points on those structures. optB88-vdW is close kin to rev-vdW-DF2, so their agreement shows little, and RPBE has no dispersion, so it binds large fragments too weakly. A star marks what is adsorbed. Each fragment is alone in its cell on a clean face, where a film that grows is crowded and rough. Energies are electronic, with no zero-point energy unless they say so. The slab is Cu64, with its lowest 32 atoms held, in a cell of 0.90 nm² by 25 Å, with a dipole correction. Its k-mesh is 2×2 shifted for structures and 4×4 shifted for energies, which are extrapolated from a Gaussian smearing of 0.2 eV. Each energy had a search for lower electronic states. rev-vdW-DF2's also tested for a magnet, and the other methods have spin only where it found one. Wavenumbers are with the slab held still, so by the reduced mass the stretch of a bond to one of its atoms is too low, by up to about half where that atom is much the lighter. Reactants and products are each at their lowest found, and apart, from runs that aren't among those timed here. Atoms count as bonded within 1.22 times the sum of their covalent radii plus 0.1 Å, and hollows of different stacking aren't told apart.", "search": "The learned potential PET-MAD began 18 scans and 40 guesses with the bonds half made, and refined the lowest, which it also tried at 24 other places. Another learned potential climbed from 32 copies of the lowest tops. DFT tried 3 of the lowest paths, and a lower one may exist. Moves between sites and conformers are taken to be faster than the step. One calculator jumped between all these structures, which is the likely cause of any warning on its trajectory's energy.", "known_errors": ["Against 15 barriers of small molecules on Ru, Rh, Ir and NiAl, derived from measurements (three are those of functionals that match molecular beams, one of them RPBE), the mean absolute error was 0.41 eV (46% of the mean size) in rev-vdW-DF2, 0.50 (55%) in r²SCAN+rVV10, 0.35 (39%) in optB88-vdW and 0.16 (18%) in RPBE. On average rev-vdW-DF2 put the 7 from the gas 0.56 eV (77%) too low, the 5 splittings on the surface 0.29 eV (31%) too low and the 3 recombinations 0.28 eV (22%) too high. In rev-vdW-DF2, 29 differences between them of over 0.2 eV (0.87 on average) were 58% off, and 86% had the right sign. So rev-vdW-DF2 missed our pass mark (0.2 eV and 25%, with differences under 50% off and 85% right in sign). RPBE met it. Trends between faces are barely tested. No measured case had a halogen, a precursor or a large ligand, or was on Mo or a silicide.", "In all 26 whole reactions that were checked against tabulated enthalpies (of metal halides, carbonyls and RuO₄), all four methods put the way from the gaseous precursor to the film too far uphill, by a mean 1.6 to 1.9 eV a molecule (47% to 57% of the mean size). Their spread doesn't show this error, and how it's shared among the steps is unknown.", "A random 162 steps were searched again on PET-MAD alone, about three times as hard and from another seed. In rev-vdW-DF2 its top was over 0.1 eV lower (about 14% of a typical barrier) in 24, and that much higher in 11. Only 10 of the lower ones were converged saddles that lead to the products, and those were at most 0.5 eV lower.", "As a test of the program alone, VASP made r²SCAN+rVV10 single points on the same structures for 1099 steps of smaller fragments without spin. Its barriers differed from our DFT code's by a mean 0.004 eV (0.6% of their mean size), and by at most 0.03."], "outcome": "The top is a saddle that was converged on DFT's forces, with a negative curvature along its mode. DFT relaxations from its two sides gave the structures before and after it. Those could stop at 0.05 eV/Å, so either may be a shelf and no true minimum.", "top_above_the_reactants_eV": {"rev-vdW-DF2": 1.45, "r²SCAN+rVV10": 1.54, "optB88-vdW": 1.48, "RPBE": 1.67, "range": "0.22 eV, 14% of their mean size (0.09 eV without RPBE)"}, "reaction_energy_eV": {"rev-vdW-DF2": -0.33, "r²SCAN+rVV10": -0.13, "optB88-vdW": -0.39, "RPBE": -0.25, "range": "0.26 eV, 95% of their mean size (0.26 eV without RPBE)", "signs": "agree"}, "rates": {"about": "By transition-state theory, at kT/h over the highest in free energy of the top and the two sides, with no tunnelling, diffusion or count of equivalent paths. Where two fragments meet, a constant is per site, and is to be multiplied by both coverages. The adsorbate's atoms vibrate harmonically on a rigid slab, with imaginary modes and those under 50 cm⁻¹ raised to that, which understates the entropy of what is loosely bound.", "°C": [200, 300, 400], "forward": {"rev-vdW-DF2_zero_point_change_to_the_top_eV": -0.08, "rev-vdW-DF2_prefactor_over_the_top_at_300_°C_per_s": "5.5e+12", "log10_rate_constant_per_s": {"rev-vdW-DF2": [-2.0, 0.6, 2.5], "r²SCAN+rVV10": [-2.9, -0.1, 1.9], "optB88-vdW": [-2.3, 0.4, 2.3], "RPBE": [-4.2, -1.2, 0.9], "range": [2.2, 1.8, 1.6], "range_without_RPBE": [0.9, 0.7, 0.6]}}, "backward": {"rev-vdW-DF2_zero_point_change_to_the_top_eV": -0.19, "rev-vdW-DF2_prefactor_over_the_top_at_300_°C_per_s": "1.4e+11", "log10_rate_constant_per_s": {"rev-vdW-DF2": [-5.8, -2.8, -0.7], "r²SCAN+rVV10": [-4.6, -1.8, 0.1], "optB88-vdW": [-6.8, -3.6, -1.4], "RPBE": [-7.3, -4.0, -1.7], "range": [2.7, 2.2, 1.8], "range_without_RPBE": [2.2, 1.8, 1.5]}}}, "in_rev-vdW-DF2": {"apart": {"Zn(C2H5)*": "Zn to 3 Cu", "H*": "H to 3 Cu", "Zn*": "Zn to 3 Cu", "C2H6*": "no bond to the slab"}, "along_the_path": {"before": {"eV_against_the_top_on_the_structures_mesh": -1.42, "parting_Zn1–C2_Å": 1.97, "forming_C2–H9_Å": 4.2, "bonded": "Zn to 3 Cu; H to 3 Cu"}, "top": {"eV_against_the_top_on_the_structures_mesh": 0.0, "parting_Zn1–C2_Å": 2.16, "forming_C2–H9_Å": 1.73, "bonded": "Zn to 3 Cu; H to 1 Cu"}, "after": {"eV_against_the_top_on_the_structures_mesh": -1.83, "parting_Zn1–C2_Å": 4.79, "forming_C2–H9_Å": 1.1, "bonded": "Zn to 3 Cu"}}, "at_the_top": {"bonds_to_the_slab_Å": {"Zn1–Cu(s)": [2.42, 2.44, 2.46], "H9–Cu(s)": [1.71]}, "own_bonds_Å": {"Zn1–C2": 2.16, "C2–H3": 1.11, "C2–H4": 1.1, "C2–C5": 1.51, "C5–H6": 1.1, "C5–H7": 1.1, "C5–H8": 1.1, "Zn1–H9": 1.83}, "bader_charge_e": 0.21, "bader_charges_e": {"Zn1": 0.42, "C2": -0.24, "H3": 0.01, "H4": 0.03, "C5": 0.03, "H6": 0.01, "H7": -0.01, "H8": 0.0, "H9": -0.04}, "work_function_eV": {"clean": 5.02, "with_it": 4.27}, "d_band_centre_of_the_bonded_atoms_when_clean_eV": -2.44, "largest_move_of_a_slab_atom_Å": 0.1, "wavenumbers_cm-1": "1045i 20 52 63 81 122 143 184 220 347 530 624 838 916 992 1049 1145 1216 1362 1405 1428 1434 2893 2900 2952 2987 3009", "structure_Å": "Zn1 0.00 0.00 1.91; C2 -0.38 1.55 3.37; H3 0.10 0.89 4.11; H4 0.20 2.49 3.37; C5 -1.86 1.74 3.58; H6 -2.07 2.32 4.49; H7 -2.39 0.78 3.67; H8 -2.32 2.28 2.74; H9 -0.20 1.81 1.66; Cu(s) -1.31 -0.85 0.01; Cu(s) -0.04 1.50 -0.02; Cu(s) 1.26 -0.84 0.01"}}, "run_times": ["a search for a fragment's poses with the learned potential PET-MAD (72 atoms): 576 s on 16 vCPUs (Intel Xeon).", "a search for a step's saddles with the learned potential PET-MAD (73 atoms): 1,219 s on 16 vCPUs (AMD EPYC).", "rev-vdW-DF2 search for a saddle and its ends in our DFT code, with the learned potential PET-MAD choosing the steps (73 atoms): 1,557 s on 16 vCPUs (Intel Xeon).", "rev-vdW-DF2 relaxation of a slab in our DFT code (64 atoms): 33 s on 16 vCPUs (AMD EPYC).", "rev-vdW-DF2 single point on a slab in our DFT code, with a search for lower electronic states, 3 runs (64 to 73 atoms): 22 to 638 s each on 16 vCPUs (AMD EPYC, Intel Xeon).", "r²SCAN+rVV10 single point on a slab in our DFT code, with a search for lower electronic states, 2 runs (64 to 73 atoms): 210 to 416 s each on 16 vCPUs (AMD EPYC, Intel Xeon).", "optB88-vdW single point on a slab in our DFT code, with a search for lower electronic states, 2 runs (64 to 73 atoms): 73 to 272 s each on 16 vCPUs (Intel Xeon).", "RPBE single point on a slab in our DFT code, with a search for lower electronic states, 2 runs (64 to 73 atoms): 48 to 50 s each on 16 vCPUs (AMD EPYC).", "searches for saddles and their ends with a learned potential, and not DFT (73 atoms): 21 s on one shared H100.", "rev-vdW-DF2 force constants of an adsorbate by finite differences in our DFT code, 2 runs (73 atoms): 589 to 787 s each on 16 vCPUs (Intel Xeon)."]}